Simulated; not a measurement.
{"formula": "La3PrZr4O14", "space_group": "R-3m", "property": "band gap", "method": {"name": "HSE06, without phonons or spin–orbit coupling", "program": "our DFT code", "known_error": "In our tests on crystals other than halides to which it gave 4 to 6 eV, HSE06 missed 14 measured band gaps by 0.4 eV on average, nearly always too narrow, and 28 edges of absorption by as much, either way."}, "notes": ["Real 4f levels can lie within the gap, and absorb light below it.", "Coordinates of k are in the reciprocal axes of the conventional cell.", "The remaining notes are on the crystal's structure and ground state.", "Pr is calculated as trivalent, with its 4f electrons held in the core, so their moment and levels are left out. Its PAW file is pslibrary's, regenerated with an added f projector that was set by agreement with VASP.", "Pr's filled 4f level can really lie above the anions' bands, and narrow the gap greatly. Pr₂O₃'s measured optical gap is 3.9 eV (quoted by Boust et al., arXiv:2110.00400), while in our test HSE06 gave 5.3 with Pr's 4f shell frozen."], "structure": {"cell": {"a": 7.633, "c": 18.729}, "sites": [["La", "9d", 0.5, 0, 0.5], ["Pr", "3a", 0, 0, 0], ["Zr", "3b", 0, 0, 0.5], ["Zr", "9e", 0.5, 0, 0], ["O", "6c", 0, 0, 0.1248], ["O", "18h", 0.1378, 0.8622, 0.4438], ["O", "18h", 0.1385, 0.8615, 0.6937]], "relaxed_in": "r²SCAN", "starting_structure": "a guess, made by putting other elements into another crystal's structure, and relaxing or resizing it with learned potentials"}, "values": {"band_gap_eV": 5.51, "gap_type": "indirect", "valence_top_at": "zone-boundary point k = (0, 0.5, 1)", "conduction_bottom_at": "Γ", "least_direct_gap_eV": 5.54, "least_direct_gap_at": "Γ"}, "ground_state": {"method": "r²SCAN", "program": "our DFT code", "energy_above_hull_meV_per_atom": 0, "band_gap_eV": 4.48, "magnetic_order_without_4f_moments": "none"}, "run_times": {"this_property": ["Our DFT code, HSE06 single point with band energies (22 atoms, 16 k-points, bands at 2 k-points): 51 s on 16 vCPUs (Intel Xeon)."]}}